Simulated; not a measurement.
{"formula": "ZnScInO4", "space_group": "Imma", "property": "effective masses", "method": {"name": "r²SCAN without spin–orbit coupling or phonons, as the bare bands' conductivity masses, averaged over each edge's carriers at 300 K", "program": "The DFT code and BoltzTraP2 26.3.1", "known_error": "We have no test on bands as narrow as its holes', whose masses depend strongly on the functional, and whose real carriers often hop as small polarons, while in our tests the electrons' masses of 12 semiconductors were 8% off HSE06's."}, "notes": ["A carrier's mass is the harmonic mean over directions.", "The distance to the next band is the least at one k-point, among the states within 0.1 eV of the edge.", "Coordinates of k are in the reciprocal axes of the conventional cell.", "The remaining notes are on the crystal's structure and ground state.", "The gap in r²SCAN is typically 20 to 30% too narrow, by our tests."], "values": {"electron_mass_mₑ": 0.31, "electron_masses_by_direction_mₑ": {"along c": 0.31, "along a": 0.31, "along b": 0.32}, "electron_density_of_states_mass_mₑ": 0.31, "effective_density_of_conduction_states_at_300_K_per_cm3": 4.3e+18, "conduction_bottom_at": "Γ", "distance_to_the_next_conduction_band_eV": 1.57, "hole_mass_mₑ": 3.7, "hole_masses_by_direction_mₑ": {"along b": 2.4, "along a": 5.0, "along c": 5.2}, "hole_density_of_states_mass_mₑ": 8.9, "effective_density_of_valence_states_at_300_K_per_cm3": 6.6e+20, "valence_top_at": "near k = (0.46, 0, 0)", "distance_to_the_next_valence_band_eV": 0.0}, "structure": {"cell": {"a": 6.23, "b": 6.253, "c": 8.833}, "sites": [["Zn", "4e", 0, 0.25, 0.6262], ["Sc", "4c", 0.25, 0.25, 0.25], ["In", "4a", 0, 0, 0], ["O", "8h", 0, 0.0201, 0.2472], ["O", "8i", 0.2401, 0.25, 0.0095]], "relaxed_in": "r²SCAN", "starting_structure": "a calculated one from the Alexandria database"}, "ground_state": {"method": "r²SCAN", "program": "dft", "energy_above_hull_meV_per_atom": 57, "magnetic_order": "none"}, "run_times": {"this_property": ["r²SCAN single point with band energies, 2 runs (14 atoms, 4×4×4 k-mesh): 9 s (bands at 1 k-point) and 13 s (bands at 58 k-points) on 4 vCPUs (AMD EPYC).", "r²SCAN single point with band energies, 5 runs (14 atoms, 4×4×4 k-mesh): from 11 s (bands at 254 k-points) to 14 s (bands at 320 k-points) on 16 vCPUs (AMD EPYC), summing to 62 s.", "BoltzTraP2, band interpolation and Boltzmann transport (14 atoms, 8 bands, 689 irreducible k-points): 29 s on 4 vCPUs (AMD EPYC).", "Together these used 20 vCPU-minutes."]}}